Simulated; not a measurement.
{"series": "Core levels of the products of the adsorption of fluorinating gases on bare amorphous InGaZnO₄", "what_changes": "the gas", "about": "These values are gathered from the members' own records, and the series may have further members that aren't given here. A pair of members is compared in the methods that have both. The methods disagree on it if two put it in opposite orders, each by more than any stated margin, and it's otherwise too close to tell if one is within that margin. Signs are counted likewise. A percentage is null where the mean size is within the margin. Agreement between methods doesn't show that they're right.", "quantities": [{"quantity": "F 1s binding energy from the clean face's vacuum level, in eV", "methods_and_checks": ["Plane-wave PAW DFT in VASP 6.6.1, as the difference of total energies with and without a core hole, corrected on a surface for the hole's periodic images. Each functional takes the same structure, which r²SCAN+rVV10 in our DFT code relaxed, mostly from a learned potential's proposal. Each element's binding energies are tied to one measured line, so the functionals' agreement on their size shows little, and it's their changes between members that test them. The runs have a frozen core, and on our test molecules r²SCAN's 2p shifts of Al, Si, P and S were on average 6 to 7% larger than all-electron PySCF's, by up to 0.6 eV, and some metals' were off by as large a share or more. A small shift whose initial- and final-state parts nearly cancel can be off by a larger one. A member with unlike atoms of an element gives the sort that its note names. Unless the quantity names an element, that atom can be of another element from one member to the next, as the one that binds comes first. Outside metals each face has its own zero, its vacuum level, so a change of binding energy between faces includes that of their potentials, and spectra wouldn't show it as it stands. Members can differ in their site and coverage, and their own records have the known errors."], "members": [{"member": "HF", "note": "1s of F, bonded to Zn and In of the surface; its sort is unchecked against measurements", "r²SCAN": 690.76, "HSE06": 690.72, "PBEsol": 690.61}, {"member": "F2", "note": "1s of F, bonded to 2 Zn of the surface; its sort is unchecked against measurements", "r²SCAN": 690.2, "HSE06": 690.13, "PBEsol": 690.12}, {"member": "NF3", "note": "1s of F, bonded to Ga of the surface; the mean of 1 at 689.97 and 1 at 690.17 in r²SCAN; its sort is unchecked against measurements", "r²SCAN": 690.07, "HSE06": 690.05, "PBEsol": 689.99}, {"member": "ClF3", "note": "1s of F, bonded to 2 Zn of the surface; its sort is unchecked against measurements", "r²SCAN": 689.81, "HSE06": 689.76, "PBEsol": 689.78}, {"member": "XeF2", "note": "1s of F, bonded to Ga of the surface; the mean of 1 at 690.21 and 1 at 690.33 in r²SCAN; its sort is unchecked against measurements", "r²SCAN": 690.27, "HSE06": 690.28, "PBEsol": 690.22}], "agreement": {"margin": 0.1, "all methods": {"on_each_member's_sign": {"agree": 5, "disagree": 0}, "on_each_pair's_order": {"agree": 8, "disagree": 0, "too_close_to_tell": 2}}, "HSE06 against r²SCAN": {"on_each_member's_sign": {"agree": 5, "disagree": 0}, "on_each_pair's_order": {"agree": 8, "disagree": 0, "too_close_to_tell": 2}, "mean_difference": -0.034, "mean_absolute_difference_as_percent_of_the_mean_size": 0.0, "mean_absolute_difference_in_changes_between_members_as_percent_of_their_mean_size": 9.0}, "PBEsol against r²SCAN": {"on_each_member's_sign": {"agree": 5, "disagree": 0}, "on_each_pair's_order": {"agree": 9, "disagree": 0, "too_close_to_tell": 1}, "mean_difference": -0.078, "mean_absolute_difference_as_percent_of_the_mean_size": 0.0, "mean_absolute_difference_in_changes_between_members_as_percent_of_their_mean_size": 12.9}}}, {"quantity": "shift of the named atom's line from the free molecule's, in eV", "methods_and_checks": ["Plane-wave PAW DFT in VASP 6.6.1, as the difference of total energies with and without a core hole, corrected on a surface for the hole's periodic images. Each functional takes the same structure, which r²SCAN+rVV10 in our DFT code relaxed, mostly from a learned potential's proposal. Each element's binding energies are tied to one measured line, so the functionals' agreement on their size shows little, and it's their changes between members that test them. The runs have a frozen core, and on our test molecules r²SCAN's 2p shifts of Al, Si, P and S were on average 6 to 7% larger than all-electron PySCF's, by up to 0.6 eV, and some metals' were off by as large a share or more. A small shift whose initial- and final-state parts nearly cancel can be off by a larger one. A member with unlike atoms of an element gives the sort that its note names. Unless the quantity names an element, that atom can be of another element from one member to the next, as the one that binds comes first. Outside metals each face has its own zero, its vacuum level, so a change of binding energy between faces includes that of their potentials, and spectra wouldn't show it as it stands. Members can differ in their site and coverage, and their own records have the known errors."], "members": [{"member": "HF", "note": "1s of F, bonded to Zn and In of the surface; counted from free HF's F bonded to H; its sort is unchecked against measurements", "r²SCAN": -3.55, "HSE06": -3.59, "PBEsol": -3.7}, {"member": "F2", "note": "1s of F, bonded to 2 Zn of the surface; counted from free F2's F bonded to F; its sort is unchecked against measurements", "r²SCAN": -6.55, "HSE06": -6.6, "PBEsol": -6.72}, {"member": "NF3", "note": "1s of F, bonded to Ga of the surface; the mean of 1 at -4.83 and 1 at -4.62 in r²SCAN; counted from free NF3's F bonded to N; its sort is unchecked against measurements", "r²SCAN": -4.73, "HSE06": -4.8, "PBEsol": -4.78}, {"member": "XeF2", "note": "3d5/2 of Xe, bonded to Zn of the surface; counted from free XeF2's Xe bonded to 2 F; its sort is unchecked against measurements", "r²SCAN": -2.95, "HSE06": -3.11, "PBEsol": -2.97}], "agreement": {"margin": 0.1, "all methods": {"on_each_member's_sign": {"agree": 4, "disagree": 0}, "on_each_pair's_order": {"agree": 6, "disagree": 0}}, "HSE06 against r²SCAN": {"on_each_member's_sign": {"agree": 4, "disagree": 0}, "on_each_pair's_order": {"agree": 6, "disagree": 0}, "mean_difference": -0.08, "mean_absolute_difference_as_percent_of_the_mean_size": 1.8, "mean_absolute_difference_in_changes_between_members_as_percent_of_their_mean_size": 3.2}, "PBEsol against r²SCAN": {"on_each_member's_sign": {"agree": 4, "disagree": 0}, "on_each_pair's_order": {"agree": 6, "disagree": 0}, "mean_difference": -0.0975, "mean_absolute_difference_as_percent_of_the_mean_size": 2.2, "mean_absolute_difference_in_changes_between_members_as_percent_of_their_mean_size": 4.6}}}, {"quantity": "shift from the substrate's own line, of a surface atom that the species has changed, in eV", "methods_and_checks": ["Plane-wave PAW DFT in VASP 6.6.1, as the difference of total energies with and without a core hole, corrected on a surface for the hole's periodic images. Each functional takes the same structure, which r²SCAN+rVV10 in our DFT code relaxed, mostly from a learned potential's proposal. Each element's binding energies are tied to one measured line, so the functionals' agreement on their size shows little, and it's their changes between members that test them. The runs have a frozen core, and on our test molecules r²SCAN's 2p shifts of Al, Si, P and S were on average 6 to 7% larger than all-electron PySCF's, by up to 0.6 eV, and some metals' were off by as large a share or more. A small shift whose initial- and final-state parts nearly cancel can be off by a larger one. A member with unlike atoms of an element gives the sort that its note names. Unless the quantity names an element, that atom can be of another element from one member to the next, as the one that binds comes first. Outside metals each face has its own zero, its vacuum level, so a change of binding energy between faces includes that of their potentials, and spectra wouldn't show it as it stands. Members can differ in their site and coverage, and their own records have the known errors."], "members": [{"member": "HF", "note": "3d5/2 of surface In bonded to 4 O, and to F of the species; its sort is unchecked against measurements", "r²SCAN": 0.38, "HSE06": 0.41, "PBEsol": 0.33}, {"member": "F2", "note": "2p3/2 of surface Zn bonded to 3 O, and to 2 F of the species; its sort is unchecked against measurements", "r²SCAN": 0.46, "HSE06": 0.49, "PBEsol": 0.4}, {"member": "NF3", "note": "1s of surface O bonded to 3 Zn, and to N of the species; its own record has a doubt; its sort is unchecked against measurements. Its energy was slow to settle, probably as electrons drifted into a level that the hole pulls down, so every functional's value may include some or all of that transfer.", "r²SCAN": 1.63, "HSE06": 1.69, "PBEsol": 1.65}, {"member": "ClF3", "note": "2p3/2 of surface Zn bonded to 3 O, and to F of the species; its sort is unchecked against measurements", "r²SCAN": 0.23, "HSE06": 0.25, "PBEsol": 0.23}, {"member": "XeF2", "note": "2p3/2 of surface Zn bonded to 3 O, and to Xe of the species; its sort is unchecked against measurements", "r²SCAN": 0.58, "HSE06": 0.61, "PBEsol": 0.55}], "agreement": {"margin": 0.1, "all methods": {"on_each_member's_sign": {"agree": 5, "disagree": 0}, "on_each_pair's_order": {"agree": 8, "disagree": 0, "too_close_to_tell": 2}}, "HSE06 against r²SCAN": {"on_each_member's_sign": {"agree": 5, "disagree": 0}, "on_each_pair's_order": {"agree": 9, "disagree": 0, "too_close_to_tell": 1}, "mean_difference": 0.034, "mean_absolute_difference_as_percent_of_the_mean_size": 5.2, "mean_absolute_difference_in_changes_between_members_as_percent_of_their_mean_size": 2.7}, "PBEsol against r²SCAN": {"on_each_member's_sign": {"agree": 5, "disagree": 0}, "on_each_pair's_order": {"agree": 8, "disagree": 0, "too_close_to_tell": 2}, "mean_difference": -0.024, "mean_absolute_difference_as_percent_of_the_mean_size": 4.9, "mean_absolute_difference_in_changes_between_members_as_percent_of_their_mean_size": 7.0}}}]}